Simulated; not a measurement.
{"formula": "BeTe", "space_group": "F-43m", "property": "relaxed structure and ground state", "method": {"name": "rev-vdW-DF2", "program": "VASP 6.6.1", "in_general": "The crystal is relaxed with density functional theory in VASP, a plane-wave PAW code, using rev-vdW-DF2, a nonlocal van der Waals functional, with spin. DFT starts from a learned potential's guess (PET-MAD or PET-OMat) where that lies near the starting structure, and from the starting structure too where the guess goes far. A few collinear magnetic orders are tried wherever a moment survives, and the relaxation keeps the starting symmetry unless such an order lowers it. All this is at 0 K, for perfectly ordered crystals, without zero-point energy, spin–orbit coupling or a Hubbard U. VASP gives the energies, forces and stresses, and our own optimiser moves the atoms and the cell, with the stress corrected for the finite cutoff.", "caveats": ["Spin–orbit coupling, which is left out, may narrow this gap. In our tests on 257 tellurides, pooled over methods from PBE and r²SCAN to hybrids and G₀W₀, it took 0.2 eV off the gap in the median, and up to 0.6."]}, "structure": {"cell": {"a": 5.651}, "sites": [["Be", "4a", 0, 0, 0], ["Te", "4c", 0.25, 0.25, 0.25]], "relaxed_in": "rev-vdW-DF2", "starting_structure": "a calculated one from the Materials Project", "before_relaxation": {"space_group": "F-43m", "cell": {"a": 5.663}, "sites": [["Be", "4a", 0, 0, 0], ["Te", "4c", 0.25, 0.25, 0.25]]}}, "values": {"volume_Å3_per_atom": 22.55, "density_g_per_cm3": 5.03, "formation_energy_eV_per_atom": -0.377, "band_gap_eV": 1.98, "least_direct_gap_eV": 3.64, "magnetic_order": "none"}, "notes_on_the_results": {"notes": ["Relaxed BeTe: space group F-43m, 2 atoms in the primitive cell, 22.55 Å³ per atom, 5.03 g/cm³", "Neighbours: Be has 4 Te at 2.45 Å [BeTe₄ tetrahedron]. Te has 4 Be at 2.45 Å. The shortest Be–Be distance is 4.00 Å.", "Formation energy: −0.377 eV per atom, from hcp Be (space group P6_3/mmc) and trigonal Te (space group P3_121).", "Magnetism: no moments survive from a start with parallel spins.", "Band gap (rev-vdW-DF2): 1.98 eV, indirect, from Γ to X. The least direct gap is 3.64 eV, at Γ. Spin–orbit coupling, which is left out, may narrow this gap. In our tests on 257 tellurides, pooled over methods from PBE and r²SCAN to hybrids and G₀W₀, it took 0.2 eV off the gap in the median, and up to 0.6."]}, "run_times": {"this_calculation": ["VASP, rev-vdW-DF2 single point, 2 runs (2 atoms): 6 s (432 k-points) and 7 s (5×5×5 k-mesh, spin-polarised, light settings) on 16 vCPUs (AMD EPYC).", "The learned potential PET-OMat, finite-difference Hessian to precondition DFT's relaxation (2 atoms): 14 s on 4 vCPUs (AMD EPYC).", "VASP, rev-vdW-DF2 relaxation (2 atoms, 5×5×5 k-mesh, 2 steps): 10 s on 16 vCPUs (AMD EPYC).", "VASP, rev-vdW-DF2 single point with band energies (2 atoms, 6×6×6 k-mesh, bands at 79 k-points): 16 s on 16 vCPUs (Intel Xeon).", "Together these used 11 vCPU-minutes."]}}